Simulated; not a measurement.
{"reaction": "InF3(NMe3) → InF3 + NMe3", "what": "Loss of NMe3 from trifluoro(trimethylamine)indium as a neutral molecule, in the gas", "ligands": {"NMe3": "trimethylamine"}, "about": "Each species is calculated as one uncharged molecule in vacuum, in its lowest form found, whatever its form in a real solid, liquid or vapour. Molecules are chosen to fill series, and some have never been made.", "series": ["Loss of NMe3 from MF3(NMe3) as a neutral molecule, in the gas", "Loss of L from InF3L as a neutral molecule, in the gas", "Loss of NMe3 from In(NMe3)Z3 as a neutral molecule, in the gas"], "method": {"program": "The DFT code, in Gaussian basis sets, with all electrons and scalar relativity (X2C).", "structures": "Shapes, conformers and spins were searched with the learned potential OrbMol-v2. The lowest few of each spin were then relaxed in PBE0-D3(BJ), which also gave the harmonic vibrations. That used x2c-TZVPPall on C and H, and the energies' basis on other atoms.", "energies": "Single points on those structures, each with a search for lower electronic states, in x2c-TZVPPall (quadruple zeta from K on) with added diffuse functions, and with no counterpoise correction. Open shells are unrestricted, and so is a singlet where that lowers it. Each species has the spin that is lowest in ωB97M-V, which is the main method. ωB97M(2) is a double hybrid.", "CCSD(T)": "On restricted Hartree–Fock orbitals, in x2c-TZVPPall, plus MP2's change on going to x2c-QZVPPall with added diffuse functions. Hf to Hg instead have cc-pwCVTZ-PP and cc-pwCVQZ-PP, with core potentials. The valence is correlated, with any shells just under it, and the rest is frozen. It isn't extrapolated to a complete basis.", "thermal_terms": "An ideal gas at 1 bar, of rigid rotors with PBE0-D3(BJ)'s unscaled harmonic vibrations. The entropy of modes under about 100 cm⁻¹ is damped by Grimme's formula. Only one conformer counts, so entropies and free energies of floppy molecules are rough. All the methods share these terms, and the spin–orbit shift.", "charges_and_bond_orders": "Intrinsic charges and spin populations come from the DFT code's own form of intrinsic atomic orbitals, and bond orders are Wiberg–Mayer indices in similar orbitals.", "spin_orbit_coupling": "Its shift is that of self-consistent two-component PBE0, in a triple-zeta basis with spin–orbit core potentials on heavy atoms. A light degenerate radical has its first-order lowering instead, and a free F, Cl or Br atom has its hydride's shift plus that lowering (an atom's from the DFT code's built-in PBE atom)."}, "check_against_measurements": "On 25 measured binding enthalpies of neutral ligands (mostly CO on transition metals, and amines and ethers on group 13), ωB97M-V is off by a mean of 13 kJ/mol (12%), and misses the marks that were set beforehand. Its changes between like molecules are 52% off, and 23 of the 27 clear ones have the right sign. The other methods' mean errors are PBE0-D3(BJ) 14% (a miss), r²SCAN-D4 17% (a miss), ωB97M(2) 27% (a miss), CCSD(T) 9.9% on 18. CCSD(T)'s leaves out 2 cases with a free Cu atom or opposed spins, withheld by a rule made after this check showed that such values can be far off.", "check_of_the_search": "Of 139 random reactions that were searched again, with 2.5 times the effort and other random starts, 0 of 263 species and 2 of 32 saddles came out over 4 kJ/mol lower. The largest fall in a barrier was 41 kJ/mol (13%). The reaction enthalpies moved by a mean of 0.1 kJ/mol (0.04%). That leaves out 1 whose repeat hadn't ended.", "products_less_reactants": {"enthalpy_at_298_K_kJ_per_mol": {"ωB97M-V": 163.5, "PBE0-D3(BJ)": 157.1, "r²SCAN-D4": 162.3, "ωB97M(2)": 167.4, "CCSD(T)": 170.6}, "agreement": "The 5 values agree on its sign. They span 13 kJ/mol, or 8% of ωB97M-V's.", "its_parts_kJ_per_mol": {"ωB97M-V electronic energy": 172.6, "spin–orbit shift": 0.0, "PBE0-D3(BJ) zero-point energy": -8.3, "heating to 298 K": -0.8}, "PBE0-D3(BJ)_entropy_at_298_K_J_per_mol_K": 157, "ωB97M-V_Gibbs_energy_at_1_bar_kJ_per_mol": {"298 K": 117, "500 K": 83, "700 K": 50}, "D3(BJ)_dispersion's_part_of_PBE0's_value_kJ_per_mol": 15.0}, "the_broken_bond_in_PBE0-D3(BJ)": {"ligand": "NMe3", "distances_Å": {"In–N": 2.253}, "bond_order": 0.38, "relaxed_force_constant_N_per_m": 121, "ligand's_intrinsic_charge_e": 0.28, "ligand's_Bader_charge_e": 0.18, "electronic_energy_to_part_the_unrelaxed_fragments_kJ_per_mol": 186, "their_relaxation_afterwards_kJ_per_mol": {"the rest": -15, "the ligand": -4}}, "ceilings_on_the_rate": {"method": "A rough ceiling, as no path was searched: the equilibrium constant, times the rate at which the two products would rejoin if every collision of hard spheres 5 Å across did so, and at most kT/h. A barrier to rejoining, a change of spin or the need to line up makes the real rate lower, perhaps by powers of ten. It's the forward rate alone, in the high-pressure limit, so a small molecule at a reactor's pressure can be far slower, and a surface far faster. The rates aren't checked against measurements, and an error of 10 kJ/mol changes one 8-fold at 300 °C. The methods share their entropies, whose error can be tenfold too, and isn't in the spread.", "200 °C": {"log10_of_the_rate_per_s": {"ωB97M-V": 0.1, "PBE0-D3(BJ)": 0.8, "r²SCAN-D4": 0.2, "ωB97M(2)": -0.3, "CCSD(T)": -0.7}, "spread_across_methods_in_powers_of_ten": 1.5, "in_ωB97M-V": {"set_by": "the products' parting", "ΔH_kJ_per_mol": 161, "log10_of_the_prefactor_of_exp(−ΔH/RT)_per_s": 17.9}}, "300 °C": {"log10_of_the_rate_per_s": {"ωB97M-V": 3.3, "PBE0-D3(BJ)": 3.9, "r²SCAN-D4": 3.4, "ωB97M(2)": 2.9, "CCSD(T)": 2.6}, "spread_across_methods_in_powers_of_ten": 1.2, "in_ωB97M-V": {"set_by": "the products' parting", "ΔH_kJ_per_mol": 159, "log10_of_the_prefactor_of_exp(−ΔH/RT)_per_s": 17.8}}, "400 °C": {"log10_of_the_rate_per_s": {"ωB97M-V": 5.5, "PBE0-D3(BJ)": 6.0, "r²SCAN-D4": 5.6, "ωB97M(2)": 5.2, "CCSD(T)": 4.9}, "spread_across_methods_in_powers_of_ten": 1.0, "in_ωB97M-V": {"set_by": "the products' parting", "ΔH_kJ_per_mol": 158, "log10_of_the_prefactor_of_exp(−ΔH/RT)_per_s": 17.7}}}, "species": [{"species": "InF3(NMe3)", "name": "trifluoro(trimethylamine)indium", "formula": "C3H9F3InN", "spin": "singlet", "starts_relaxed": {"by the learned potential": 32, "by DFT, until clearly higher": 1}, "in_PBE0-D3(BJ)": {"bonds_to_the_centre": [{"ligand": "F", "count": 3, "distances_Å": {"In–F": 1.953}, "bond_order": 0.6, "relaxed_force_constant_N_per_m": 313, "ligand's_intrinsic_charge_e": -0.62}, {"ligand": "NMe3", "count": 1, "distances_Å": {"In–N": 2.253}, "bond_order": 0.38, "relaxed_force_constant_N_per_m": 121, "ligand's_intrinsic_charge_e": 0.28}], "angles_degrees": {"F–In–F": [118], "F–In–N": [99]}, "centre's_charge_e": {"intrinsic": 1.58, "Bader": 2.03}, "dipole_moment_D": 6.34, "highest_filled_level_eV": -9.04, "orbital_gap_eV": 7.44, "zero_point_energy_kJ_per_mol": 337.8, "entropy_at_298_K_J_per_mol_K": 439, "strongest_harmonic_infrared_bands_[cm⁻¹,km/mol]": [[147, 75], [589, 192], [1044, 44], [1516, 42], [3034, 83]], "atoms_Å": "In 0.000 0.000 0.000; F -1.452 -0.503 1.205; F -0.459 1.030 -1.594; F 1.778 0.251 0.767; C 1.408 -1.861 -1.970; N 0.334 -2.002 -0.978; C -0.915 -2.416 -1.629; C 0.717 -2.968 0.060; H 2.318 -1.529 -1.472; H 1.594 -2.820 -2.465; H 1.117 -1.120 -2.714; H -1.196 -1.675 -2.377; H -1.706 -2.486 -0.883; H -0.785 -3.389 -2.113; H 0.889 -3.953 -0.386; H 1.629 -2.629 0.550; H -0.081 -3.040 0.798"}}, {"species": "InF3", "name": "indium trifluoride", "formula": "F3In", "spin": "singlet", "starts_relaxed": {"by the learned potential": 16, "by DFT, until clearly higher": 3}, "in_PBE0-D3(BJ)": {"bonds_to_the_centre": [{"ligand": "F", "count": 3, "distances_Å": {"In–F": 1.919}, "bond_order": 0.68, "relaxed_force_constant_N_per_m": 374, "ligand's_intrinsic_charge_e": -0.58}], "angles_degrees": {"F–In–F": [120]}, "centre's_charge_e": {"intrinsic": 1.74, "Bader": 2.08}, "dipole_moment_D": 0.02, "highest_filled_level_eV": -11.18, "orbital_gap_eV": 7.74, "zero_point_energy_kJ_per_mol": 13.5, "entropy_at_298_K_J_per_mol_K": 309, "strongest_harmonic_infrared_bands_[cm⁻¹,km/mol]": [[123, 62], [143, 54], [636, 203]], "atoms_Å": "In 0.000 0.000 0.000; F 0.510 -1.172 -1.431; F -0.026 1.899 -0.272; F -0.483 -0.725 1.710"}}, {"species": "NMe3", "name": "trimethylamine", "formula": "C3H9N", "smiles": "CN(C)C", "spin": "singlet"}], "run_times": ["search over shapes, conformers and spins, with the learned potential OrbMol-v2, 3 runs (4 to 17 atoms): 17 to 96 s each on 4 vCPUs (AMD EPYC).", "PBE0-D3(BJ) relaxations and vibrations, in the DFT code (17 atoms): 183 s on 8 vCPUs (AMD EPYC).", "single points in four functionals, with PBE0's charges and bond orders, in the DFT code (17 atoms): 162 s on 8 vCPUs (AMD EPYC).", "PBE0-D3(BJ) relaxations and vibrations, in the DFT code, 2 runs (4 to 13 atoms): 19 to 76 s each on 4 vCPUs (AMD EPYC).", "single points in four functionals, with PBE0's charges and bond orders, in the DFT code, 2 runs (4 to 13 atoms): 35 to 40 s each on 4 vCPUs (AMD EPYC).", "PBE0 single points without and with spin–orbit coupling, in the DFT code (17 atoms): 18 s on 8 vCPUs (AMD EPYC).", "CCSD(T) in a triple-zeta basis, and MP2 in a quadruple-zeta one, in the DFT code (17 atoms): 364 s on 16 vCPUs (AMD EPYC).", "PBE0 single points without and with spin–orbit coupling, in the DFT code, 2 runs (4 to 13 atoms): 5 to 7 s each on 4 vCPUs (AMD EPYC).", "CCSD(T) in a triple-zeta basis, and MP2 in a quadruple-zeta one, in the DFT code, 2 runs (4 to 13 atoms): 13 to 22 s each on 8 vCPUs (AMD EPYC).", "PBE0-D3(BJ) single points of the two unrelaxed fragments, in the DFT code (4 atoms): 11 s on 4 vCPUs (AMD EPYC)."]}